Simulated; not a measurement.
{"formula": "TlCr(SO4)2", "space_group": "C2/m", "property": "magnetocrystalline anisotropy and orbital moments", "method": {"name": "r²SCAN with spin–orbit coupling, in the projected form, by second variation", "program": "dft", "known_error": "On insulators with first-row d³ or high-spin d⁵ ions in our tests, it missed the measured anisotropy by up to 0.35 meV per magnetic atom. On eight of those in the DFT code, second variation missed by up to 0.13 meV, which was half of that crystal's measured value, and gave the wrong sign for one with a tiny anisotropy. r²SCAN has no unique form for spins that can tilt. On 60 random magnets with small cells, in the DFT code but with older PAW data and coarser k-meshes, the spin–orbit part in its multicollinear form, which we trust less, differed from the projected form's by a median of 21%, and had the other sign for 6. In the projected form, second variation came within 10% of self-consistent runs for 56 of the 58 of those that had both."}, "notes": ["These values belong to the calculated collinear order, which may well not be the real one, and another order would have others.", "In the calculated order, spins are opposed in half of the Cr–Cr pairs at 4.80 Å and in all at 5.16 Å. The real crystal's pattern can be another.", "Spin–orbit coupling is added to the collinear state by second variation. In r²SCAN the spin moments within atomic spheres are Cr ±2.40 μB. This calculation leaves out the U, so its moments and gap differ from the ground state's. Without spin–orbit coupling, and on a rough k-mesh, the gap is about 3.1 eV.", "With so heavy an element, second variation can be a third off a self-consistent result.", "The anisotropy is for 0 K, and includes the dipolar energy. We haven't tested the orbital moments against measurements.", "The remaining notes are on the crystal's structure and ground state.", "In our tests on oxides, the gap in r²SCAN with a U missed measured ones by 0.5 eV on average, and was about as often too wide as too narrow.", "r²SCAN+U can choose the wrong magnetic order, or give one to a crystal that really has none."], "caution": "Some of these results are doubtful; see the notes after them.", "structure": {"cell": {"a": 8.093, "b": 5.157, "c": 8.197, "beta": 96.19}, "sites": [["Tl", "2a", 0, 0, 0], ["Cr", "2c", 0, 0, 0.5], ["S", "4i", 0.3756, 0, 0.6892], ["O", "4i", 0.2417, 0, 0.552], ["O", "4i", 0.3189, 0, 0.8509], ["O", "8j", 0.0181, 0.2661, 0.3278]], "relaxed_in": "r²SCAN+U (U = 1 eV on Cr)", "starting_structure": "a calculated one from the Alexandria database"}, "values": {"anisotropy_constant_MJ_per_m3": 0.019, "anisotropy_energy_meV_per_magnetic_atom": 0.02, "easy_axis": "[−0.46 0.19 1]", "hard_axis": "[0.21 1 0.04]", "direction_is_clear_of_the_known_error": false, "orbital_moments_μB": {"spins along [−0.46 0.19 1]": {"Cr": -0.027}, "spins along [1 −0.53 0.57]": {"Cr": -0.026}}}, "ground_state": {"method": "r²SCAN+U", "program": "dft", "energy_above_hull_meV_per_atom": 0, "magnetic_order": "antiferromagnetic"}, "notes_on_the_results": {"notes": ["The easiest direction comes out as [−0.46 0.19 1]. Spins along [1 −0.53 0.57] cost 0.0205 meV per magnetic atom more, and along [0.21 1 0.04], the hardest, 0.0502. The barrier between the first two is K = 0.0193 MJ/m³. K is less than semilocal functionals usually miss by in an insulator, so which direction is easier isn't settled. The order has less symmetry than the crystal, and this is for the domain whose spins are reversed by the shortest step along [110] and kept by that along [1 −1 0].", "In meV per magnetic atom, the energy along [1 −0.53 0.57] less that along [−0.46 0.19 1] is made of +0.0243 from spin–orbit coupling in second variation and −0.0038 from the dipolar fields between the atoms (without a sample's shape). Half the change in each element's spin–orbit energy is Tl +0.0004, Cr +0.0192, S +0.0015, O +0.0034. That splits what two elements cause together equally between them, and would add up to the first part if second order were exact.", "Orbital moments are means over a site's atoms, projected on orthogonalised (Löwdin) atomic orbitals, in second variation, and positive where parallel to the atom's spin.", "The dipolar part is summed over the spin density of the run without spin–orbit coupling. It leaves out each atom's field on itself, taking an atom to be all the points that lie nearest to it. With touching spheres as the atoms, it would be −0.0033 meV per magnetic atom, in place of −0.0038.", "In its projected form, r²SCAN sees the spin density only along the direction that is being tested, so a tilt of the spins away from that direction has no exchange field.", "The finest k-mesh has 360 points, with a smearing of 0.05 eV. The directions are compared by their free energies at that smearing. The PAW data and the cutoff, of 594 eV, are the defaults of the DFT code."]}, "run_times": {"this_property": ["r²SCAN single point (24 atoms, 45 k-points, spin-polarised): 18 s on 8 vCPUs (Intel Xeon).", "NumPy and SciPy, dipolar sum over the spin density: 10 s on 8 vCPUs (Intel Xeon).", "r²SCAN single point with force-theorem magnetic anisotropy, continued from the converged state (24 atoms, 45 k-points, 360-point k-mesh for the non-self-consistent bands, spin-polarised): 6.2 min on 8 vCPUs (Intel Xeon).", "Together these used 54 vCPU-minutes."]}}